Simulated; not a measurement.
{"formula": "Na2LiInI4", "space_group": "Cmcm", "property": "Bader charges", "method": {"name": "r²SCAN+rVV10, with Bader's analysis of the density", "program": "our DFT code", "known_error": "In our tests on over 100 crystals, our DFT code's and VASP's mean charges of an element differed by 0.01 e in the median, and by about 0.3 e at most, in perchlorates, where our DFT code's match a calculation with all the electrons."}, "notes": ["A Bader charge is not an oxidation state: in a salt it's usually smaller, and in an alloy it also counts how the atoms share the space.", "Our own script averages the atoms' charges, and gives any maximum of the density on a bond between two like atoms of a non-metal or metalloid to those atoms.", "The values leave out spin–orbit coupling.", "The remaining notes are on the crystal's structure and ground state.", "The gap of a halide in r²SCAN+rVV10 is typically 25 to 35% too narrow, by our tests.", "With spin–orbit coupling a gap in r²SCAN+rVV10 is usually too narrow, so it needn't be nearer the real one than the gap without."], "values": {"mean_charges_e": {"Na": 0.87, "Li": 0.89, "In": 0.67, "I": -0.82}, "mean_basin_volumes_Å3": {"Na": 10.2, "Li": 3.9, "In": 32.8, "I": 54.1}}, "structure": {"cell": {"a": 4.568, "b": 15.203, "c": 15.761}, "sites": [["Na", "8f", 0, 0.3728, 0.0548], ["Li", "4c", 0, 0.8454, 0.25], ["In", "4c", 0, 0.1232, 0.25], ["I", "4a", 0, 0, 0], ["I", "4c", 0, 0.4446, 0.25], ["I", "8f", 0, 0.2678, 0.6174]], "relaxed_in": "r²SCAN+rVV10", "starting_structure": "a calculated one from the Alexandria database"}, "ground_state": {"method": "r²SCAN+rVV10", "program": "our DFT code", "energy_above_hull_meV_per_atom": 37, "magnetic_order": "none"}, "run_times": {"this_property": ["Our DFT code, r²SCAN+rVV10 single point with Bader charges (16 atoms, 80 k-points): 28 s on 16 vCPUs (Intel Xeon)."]}}